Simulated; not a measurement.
{"formula": "Ta5Rh", "space_group": "C2/m", "property": "optical response and colour of a metal", "method": {"name": "r²SCAN", "program": "dft", "known_error": "In our tests on 21 metals, its reflectance near 633 nm missed the measured one by 4 percentage points in the median, but by 19 to 28 in copper, TiN and AuAl₂, and in an earlier test by 38 in VN."}, "notes": ["The spectrum is that of independent particles, without local fields or spin–orbit coupling. The free electrons' damping isn't calculated, but taken as 0.1 eV. The transitions between bands are smeared by 0.1 eV, and their lifetimes, which would smooth peaks and dips, are left out.", "A reflectance is a flat surface's at normal incidence, and the colour is that of its mirror reflection in daylight. They and ε are means over polarisations. The film is free-standing and has that mean ε, and the sunlight is AM1.5G. The sphere is far smaller than the wavelength, and a value for a range is a mean over photon energy.", "The lowest plasmon is taken as the first energy at which ε₁ rises through zero with an ε₂ under 2, or under 5 if that zero is sharp. The strongest peak of energy loss can lie far higher. Over 8 eV ε₁ often grazes zero, so the plasmon can be many eV wide, and another zero could have counted. Its energy hasn't been tested against measurement."], "values": {"unscreened_plasma_energy_of_free_electrons_eV": 5.51, "least_unscreened_plasma_energy_over_polarisations_eV": 4.81, "polarisation_of_plasmon_and_onset": "in the direction in which the crystal conducts best", "lowest_plasmon_eV": 22.47, "interband_onset_eV": null, "reflectance_percent": {"450 nm": 57, "550 nm": 63, "633 nm": 65, "650 nm": 65}, "permittivity_at_633_nm": {"ε1": -8.7, "ε2": 30}, "interband_ε2": {"0.5 eV": 76, "0.75 eV": 53, "1 eV": 46, "1.25 eV": 44, "1.5 eV": 38, "2 eV": 29, "3 eV": 16, "5 eV": 13}, "plasmonic_quality_−ε1/ε2_at_633_nm": 0.29, "colour_CIELAB": {"L*": 83, "a*": 0, "b*": 5, "C*": 5}, "sunlight_absorbed_by_an_opaque_piece_percent": 34, "daylight_through_a_10_nm_film_percent": 17, "width_of_hyperbolic_range_eV": 0.0, "absorption_of_a_small_sphere_in_water_um2_per_um3": {"400 to 700 nm": 13, "700 to 1350 nm": 3.5}, "mean_interband_ε2_from_800_to_2500_nm": 49}, "structure": {"cell": {"a": 10.27, "b": 3.301, "c": 6.435, "beta": 108.91}, "sites": [["Ta", "2a", 0, 0, 0], ["Ta", "4i", 0.3351, 0, 0.1692], ["Ta", "4i", 0.3347, 0, 0.6658], ["Rh", "2c", 0, 0, 0.5]], "relaxed_in": "r²SCAN", "starting_structure": "a calculated one from the Alexandria database"}, "ground_state": {"method": "r²SCAN", "program": "dft", "energy_above_hull_meV_per_atom": 0, "magnetic_order": "none"}, "notes_on_the_results": {"notes": ["The free electrons' plasma energy is 5.51 eV (5.8 along b, 5.8 nearly perpendicular to the ab plane and 4.8 at 4° from a). The plasmon is given for light polarised in the direction in which the crystal conducts best. That polarisation's ε₁ first rises through zero at 4.64 eV, but with an ε₂ of 11 that is too damped to count as a plasmon. The lowest zero that is sharp, or has little loss, is the plasmon at 22.47 eV.", "Up to 8 eV, the mean ε₂ of the transitions between bands has a local peak of 15 at 5.6 eV. For light polarised in the direction in which the crystal conducts best, the ε₂ of the transitions between bands is already over 1 at 0.3 eV, the lowest energy that is looked at, so no onset is given. A clear window, in which it stays under 1 just above the plasmon, is looked for only where the plasmon lies under 5 eV.", "At 633 nm, depending on the polarisation, the reflectance runs from 61 to 68%, a contrast of 6 points by the unrounded values.", "The absorption of a small sphere of it in water has no strong, clear peak between 0.5 and 5 eV, but rises to 38 μm² per μm³ by 5 eV. The sphere's plasmon needs ε₁ near −3.5 and a small ε₂.", "From 4.50 eV to 5.51 eV, ε₁ is negative for one polarisation and positive for another, and that is the widest of several such stretches. But to count as hyperbolic it has to be larger in size than ε₂ in both, and no such range is 0.05 eV wide. Within that stretch it comes nearest at 5.33 eV, where ε is −0.59 + 14i nearly perpendicular to the ab plane and 0.58 + 13i along b."]}, "run_times": {"this_property": ["r²SCAN single point with independent-particle optics (6 atoms, 600 k-points, 62 empty bands): 20 min on 4 vCPUs (AMD EPYC)."]}}